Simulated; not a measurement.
{"material": "amorphous Si₀.₈Be₀.₂O₁.₈ on 4H-SiC", "family": "amorphous insulators on GaN and silicon carbide", "design": {"channel": "4H-SiC", "host": "Si", "guest": "Be", "share": 0.2, "nitrogen": 0}, "what": "one periodic stack of amorphous Si₀.₈Be₀.₂O₁.₈ and 4H-SiC(0001), with two interfaces", "formula": "Be8C120H24O84Si152", "method": "Quenched from the melt with the learned potential PET-MAD, and partly relaxed in r²SCAN with the channel's inner planes held. The barriers use this stack's line-up, HSE06 edges for the channel, and dielectric-dependent PBE0 edges for the vibrating glass. The channel is two mirrored halves, whose backs are capped with hydrogen and face each other across a gap.", "check_against_measurements": {"summary": "Barriers for holes were compared with 18 photoemission values from three groups, mostly of simple oxides on GaN. A change of insulator within one group's values was 0.63 eV off, against 1.03 eV for predicting no change, but among the metal oxides alone it was hardly better than predicting no change. Barriers for electrons failed the same check (1.6 eV off, no better than no change), and oxynitrides, the interface's own dipole and the other properties are unchecked.", "properties": {"barrier for holes": {"bar": "missed, with an error in a change of 0.63 eV, where 0.5 was allowed and predicting no change gives 1.03", "least_change_taken_as_resolved": "0.65 eV"}}, "failed": {"barrier for electrons": "an error in a change of 1.63 eV, against a bar of 0.50 and 1.60 for predicting no change"}}, "known_limit": "Against 12 measured cases on GaN and SiC, ten of this method's conduction edges were within about 0.8 eV, as often high as low. MgO's was about 3 eV too low, and that of an oxide of Al and Ti 1.5 eV too high. So a change in the barrier for electrons between insulators was no better than predicting none.", "caveats": ["By our own rule, a cell is partly crystallised if its cations' strongest Bragg peak is over half a perfect crystal's. Glassy ones have 0.15 to 0.4 of it, and some lie between.", "The hybrid's gaps of these glasses can miss those of real films by about 2 eV either way. Silica's is 9.9 eV against a measured 8.9 (Afanas'ev and Stesmans, 2000), and MgO's barriers on GaN are 2.3 eV for holes and 0.1 for electrons, against a measured 1.2 and 2.8 (Supardan and colleagues, 2019)."], "against_photoemission": "This very pair wasn't compared. In the check's SiO₂ on 4H-SiC, the insulator's conduction edge over the channel's valence edge is 0.13 eV above one group's measured value, and the barrier for holes is 0.88 eV above one group's measured value. This design may miss by another amount.", "quench_ps": 13.8, "partly_crystallised": false, "strongest_bragg_peak_of_the_cations": 0.295, "barriers_ev": {"electrons": 1.92, "holes": 4.232}, "r2scan_gap_at_one_k_point_ev": 2.785, "largest_force_left_ev_angstrom": 0.066, "structure_from_learned_potential": {"lattice_angstrom": [[9.228, 5.328, 0.0], [-9.228, 5.328, 0.0], [0.0, 0.0, 45.962]], "sites_fractional": [["Si", 0.0096, 0.5053, 0.5977], ["Si", 0.1684, 0.8324, 0.5957], ["Si", 0.9997, 0.0022, 0.5966], ["Si", 0.1662, 0.3335, 0.5951], ["Si", 0.3371, 0.6677, 0.5937], ["Si", 0.3307, 0.167, 0.594], ["Si", 0.4959, 0.4958, 0.597], ["Si", 0.6761, 0.8416, 0.5991], ["Si", 0.4986, 0.0017, 0.5956], ["Si", 0.6624, 0.3261, 0.5977], ["Si", 0.8329, 0.6623, 0.5981], ["Si", 0.8345, 0.1717, 0.5962], ["C", 0.1694, 0.6685, 0.5809], ["C", 0.3316, 0.0001, 0.582], ["C", 0.164, 0.1659, 0.5814], ["C", 0.3344, 0.4995, 0.5816], ["C", 0.5065, 0.837, 0.5836], ["C", 0.5016, 0.3338, 0.5822], ["C", 0.6664, 0.667, 0.5853], ["C", 0.8353, 0.0035, 0.5826], ["C", 0.6655, 0.166, 0.5819], ["C", 0.8342, 0.4961, 0.585], ["C", 0.9989, 0.832, 0.584], ["C", 0.0025, 0.3374, 0.5827], ["Si", 0.1665, 0.6666, 0.5409], ["Si", 0.3329, 0.9998, 0.5411], ["Si", 0.1655, 0.1662, 0.541], ["Si", 0.3335, 0.4996, 0.541], ["Si", 0.5022, 0.8346, 0.5418], ["Si", 0.5008, 0.3337, 0.5414], ["Si", 0.6665, 0.6669, 0.5426], ["Si", 0.8333, 0.0004, 0.5417], ["Si", 0.6664, 0.1667, 0.5414], ["Si", 0.8334, 0.4989, 0.5425], ["Si", 0.9995, 0.8329, 0.5421], ["Si", 0.0005, 0.3345, 0.5416], ["C", 0.1667, 0.5, 0.5279], ["C", 0.3333, 0.8333, 0.5279], ["C", 0.1667, 1.0, 0.5279], ["C", 0.3333, 0.3333, 0.5279], ["C", 0.5, 0.6667, 0.5279], ["C", 0.5, 0.1667, 0.5279], ["C", 0.6667, 0.5, 0.5279], ["C", 0.8333, 0.8333, 0.5279], ["C", 0.6667, 1.0, 0.5279], ["C", 0.8333, 0.3333, 0.5279], ["C", 0.0, 0.6667, 0.5279], ["C", 0.0, 0.1667, 0.5279], ["Si", 0.1667, 0.5, 0.4867], ["Si", 0.3333, 0.8333, 0.4867], ["Si", 0.1667, 1.0, 0.4867], ["Si", 0.3333, 0.3333, 0.4867], ["Si", 0.5, 0.6667, 0.4867], ["Si", 0.5, 0.1667, 0.4867], ["Si", 0.6667, 0.5, 0.4867], ["Si", 0.8333, 0.8333, 0.4867], ["Si", 0.6667, 1.0, 0.4867], ["Si", 0.8333, 0.3333, 0.4867], ["Si", 0.0, 0.6667, 0.4867], ["Si", 0.0, 0.1667, 0.4867], ["C", 0.1667, 0.6667, 0.473], ["C", 0.3333, 0.0, 0.473], ["C", 0.1667, 0.1667, 0.473], ["C", 0.3333, 0.5, 0.473], ["C", 0.5, 0.8333, 0.473], ["C", 0.5, 0.3333, 0.473], ["C", 0.6667, 0.6667, 0.473], ["C", 0.8333, 0.0, 0.473], ["C", 0.6667, 0.1667, 0.473], ["C", 0.8333, 0.5, 0.473], ["C", 0.0, 0.8333, 0.473], ["C", 0.0, 0.3333, 0.473], ["Si", 0.1667, 0.6667, 0.4319], ["Si", 0.3333, 0.0, 0.4319], ["Si", 0.1667, 0.1667, 0.4319], ["Si", 0.3333, 0.5, 0.4319], ["Si", 0.5, 0.8333, 0.4319], ["Si", 0.5, 0.3333, 0.4319], ["Si", 0.6667, 0.6667, 0.4319], ["Si", 0.8333, 0.0, 0.4319], ["Si", 0.6667, 0.1667, 0.4319], ["Si", 0.8333, 0.5, 0.4319], ["Si", 0.0, 0.8333, 0.4319], ["Si", 0.0, 0.3333, 0.4319], ["C", 1.0, 0.5, 0.4183], ["C", 0.1667, 0.8333, 0.4183], ["C", 0.0, 0.0, 0.4183], ["C", 0.1667, 0.3333, 0.4183], ["C", 0.3333, 0.6667, 0.4183], ["C", 0.3333, 0.1667, 0.4183], ["C", 0.5, 0.5, 0.4183], ["C", 0.6667, 0.8333, 0.4183], ["C", 0.5, 1.0, 0.4183], ["C", 0.6667, 0.3333, 0.4183], ["C", 0.8333, 0.6667, 0.4183], ["C", 0.8333, 0.1667, 0.4183], ["Si", 1.0, 0.5, 0.3771], ["Si", 0.1667, 0.8333, 0.3771], ["Si", 0.0, 0.0, 0.3771], ["Si", 0.1667, 0.3333, 0.3771], ["Si", 0.3333, 0.6667, 0.3771], ["Si", 0.3333, 0.1667, 0.3771], ["Si", 0.5, 0.5, 0.3771], ["Si", 0.6667, 0.8333, 0.3771], ["Si", 0.5, 1.0, 0.3771], ["Si", 0.6667, 0.3333, 0.3771], ["Si", 0.8333, 0.6667, 0.3771], ["Si", 0.8333, 0.1667, 0.3771], ["C", 0.1667, 0.6667, 0.3634], ["C", 0.3333, 0.0, 0.3634], ["C", 0.1667, 0.1667, 0.3634], ["C", 0.3333, 0.5, 0.3634], ["C", 0.5, 0.8333, 0.3634], ["C", 0.5, 0.3333, 0.3634], ["C", 0.6667, 0.6667, 0.3634], ["C", 0.8333, 0.0, 0.3634], ["C", 0.6667, 0.1667, 0.3634], ["C", 0.8333, 0.5, 0.3634], ["C", 0.0, 0.8333, 0.3634], ["C", 0.0, 0.3333, 0.3634], ["H", 0.1667, 0.6667, 0.3401], ["H", 0.3333, 0.0, 0.3401], ["H", 0.1667, 0.1667, 0.3401], ["H", 0.3333, 0.5, 0.3401], ["H", 0.5, 0.8333, 0.3401], ["H", 0.5, 0.3333, 0.3401], ["H", 0.6667, 0.6667, 0.3401], ["H", 0.8333, 0.0, 0.3401], ["H", 0.6667, 0.1667, 0.3401], ["H", 0.8333, 0.5, 0.3401], ["H", 0.0, 0.8333, 0.3401], ["H", 0.0, 0.3333, 0.3401], ["Si", 0.998, 0.5047, 0.0023], ["Si", 0.1661, 0.8397, 0.0003], ["Si", 0.0021, 0.0075, 0.0008], ["Si", 0.1665, 0.3471, 0.9985], ["Si", 0.338, 0.6732, 0.0007], ["Si", 0.3318, 0.1711, 0.0002], ["Si", 0.502, 0.5055, 0.9992], ["Si", 0.67, 0.8383, 0.0002], ["Si", 0.4981, 0.007, 0.0005], ["Si", 0.6707, 0.3431, 0.0005], ["Si", 0.8347, 0.6714, 0.0012], ["Si", 0.8223, 0.1688, 0.997], ["C", 0.1687, 0.6724, 0.0132], ["C", 0.3319, 0.0044, 0.0143], ["C", 0.1677, 0.1775, 0.0132], ["C", 0.3354, 0.5052, 0.0138], ["C", 0.5028, 0.8404, 0.0134], ["C", 0.5003, 0.3375, 0.0126], ["C", 0.6672, 0.6705, 0.0137], ["C", 0.8342, 0.0081, 0.0125], ["C", 0.6648, 0.1729, 0.0138], ["C", 0.8334, 0.5059, 0.0159], ["C", 0.9997, 0.8386, 0.0144], ["C", 0.9945, 0.3336, 0.0124], ["Si", 0.1672, 0.668, 0.0548], ["Si", 0.3331, 0.0007, 0.055], ["Si", 0.1669, 0.1692, 0.0545], ["Si", 0.3337, 0.5003, 0.0547], ["Si", 0.5005, 0.8345, 0.0547], ["Si", 0.4999, 0.3339, 0.0544], ["Si", 0.6665, 0.6671, 0.0548], ["Si", 0.8336, 0.0021, 0.0543], ["Si", 0.6669, 0.168, 0.0547], ["Si", 0.8331, 0.5007, 0.0558], ["Si", 0.9999, 0.834, 0.0551], ["Si", 0.9984, 0.3321, 0.0542], ["C", 0.1667, 0.5, 0.0684], ["C", 0.3333, 0.8333, 0.0684], ["C", 0.1667, 1.0, 0.0684], ["C", 0.3333, 0.3333, 0.0684], ["C", 0.5, 0.6667, 0.0684], ["C", 0.5, 0.1667, 0.0684], ["C", 0.6667, 0.5, 0.0684], ["C", 0.8333, 0.8333, 0.0684], ["C", 0.6667, 1.0, 0.0684], ["C", 0.8333, 0.3333, 0.0684], ["C", 0.0, 0.6667, 0.0684], ["C", 0.0, 0.1667, 0.0684], ["Si", 0.1667, 0.5, 0.1096], ["Si", 0.3333, 0.8333, 0.1096], ["Si", 0.1667, 1.0, 0.1096], ["Si", 0.3333, 0.3333, 0.1096], ["Si", 0.5, 0.6667, 0.1096], ["Si", 0.5, 0.1667, 0.1096], ["Si", 0.6667, 0.5, 0.1096], ["Si", 0.8333, 0.8333, 0.1096], ["Si", 0.6667, 1.0, 0.1096], ["Si", 0.8333, 0.3333, 0.1096], ["Si", 0.0, 0.6667, 0.1096], ["Si", 0.0, 0.1667, 0.1096], ["C", 0.1667, 0.6667, 0.1233], ["C", 0.3333, 0.0, 0.1233], ["C", 0.1667, 0.1667, 0.1233], ["C", 0.3333, 0.5, 0.1233], ["C", 0.5, 0.8333, 0.1233], ["C", 0.5, 0.3333, 0.1233], ["C", 0.6667, 0.6667, 0.1233], ["C", 0.8333, 0.0, 0.1233], ["C", 0.6667, 0.1667, 0.1233], ["C", 0.8333, 0.5, 0.1233], ["C", 0.0, 0.8333, 0.1233], ["C", 0.0, 0.3333, 0.1233], ["Si", 0.1667, 0.6667, 0.1644], ["Si", 0.3333, 0.0, 0.1644], ["Si", 0.1667, 0.1667, 0.1644], ["Si", 0.3333, 0.5, 0.1644], ["Si", 0.5, 0.8333, 0.1644], ["Si", 0.5, 0.3333, 0.1644], ["Si", 0.6667, 0.6667, 0.1644], ["Si", 0.8333, 0.0, 0.1644], ["Si", 0.6667, 0.1667, 0.1644], ["Si", 0.8333, 0.5, 0.1644], ["Si", 0.0, 0.8333, 0.1644], ["Si", 0.0, 0.3333, 0.1644], ["C", 1.0, 0.5, 0.1779], ["C", 0.1667, 0.8333, 0.1779], ["C", 0.0, 0.0, 0.1779], ["C", 0.1667, 0.3333, 0.1779], ["C", 0.3333, 0.6667, 0.1779], ["C", 0.3333, 0.1667, 0.1779], ["C", 0.5, 0.5, 0.1779], ["C", 0.6667, 0.8333, 0.1779], ["C", 0.5, 1.0, 0.1779], ["C", 0.6667, 0.3333, 0.1779], ["C", 0.8333, 0.6667, 0.1779], ["C", 0.8333, 0.1667, 0.1779], ["Si", 1.0, 0.5, 0.2191], ["Si", 0.1667, 0.8333, 0.2191], ["Si", 0.0, 0.0, 0.2191], ["Si", 0.1667, 0.3333, 0.2191], ["Si", 0.3333, 0.6667, 0.2191], ["Si", 0.3333, 0.1667, 0.2191], ["Si", 0.5, 0.5, 0.2191], ["Si", 0.6667, 0.8333, 0.2191], ["Si", 0.5, 1.0, 0.2191], ["Si", 0.6667, 0.3333, 0.2191], ["Si", 0.8333, 0.6667, 0.2191], ["Si", 0.8333, 0.1667, 0.2191], ["C", 0.1667, 0.6667, 0.2328], ["C", 0.3333, 0.0, 0.2328], ["C", 0.1667, 0.1667, 0.2328], ["C", 0.3333, 0.5, 0.2328], ["C", 0.5, 0.8333, 0.2328], ["C", 0.5, 0.3333, 0.2328], ["C", 0.6667, 0.6667, 0.2328], ["C", 0.8333, 0.0, 0.2328], ["C", 0.6667, 0.1667, 0.2328], ["C", 0.8333, 0.5, 0.2328], ["C", 0.0, 0.8333, 0.2328], ["C", 0.0, 0.3333, 0.2328], ["H", 0.1667, 0.6667, 0.2561], ["H", 0.3333, 0.0, 0.2561], ["H", 0.1667, 0.1667, 0.2561], ["H", 0.3333, 0.5, 0.2561], ["H", 0.5, 0.8333, 0.2561], ["H", 0.5, 0.3333, 0.2561], ["H", 0.6667, 0.6667, 0.2561], ["H", 0.8333, 0.0, 0.2561], ["H", 0.6667, 0.1667, 0.2561], ["H", 0.8333, 0.5, 0.2561], ["H", 0.0, 0.8333, 0.2561], ["H", 0.0, 0.3333, 0.2561], ["Si", 0.8249, 0.6526, 0.6684], ["O", 0.4603, 0.9049, 0.7123], ["O", 0.1634, 0.0112, 0.9175], ["O", 0.2434, 0.0732, 0.718], ["Si", 0.8582, 0.9436, 0.6557], ["O", 0.9161, 0.7327, 0.8455], ["O", 0.2435, 0.9157, 0.7679], ["O", 0.7807, 0.1569, 0.9614], ["O", 0.5094, 0.5069, 0.9639], ["O", 0.7992, 0.898, 0.861], ["O", 0.199, 0.416, 0.7612], ["Be", 0.6074, 0.0352, 0.7042], ["O", 0.6399, 0.4691, 0.824], ["O", 0.6237, 0.6908, 0.9186], ["Si", 0.5382, 0.2709, 0.897], ["O", 0.6199, 0.9516, 0.9222], ["Be", 0.1084, 0.2235, 0.7534], ["O", 0.18, 0.3297, 0.6307], ["Si", 0.3155, 0.3179, 0.6439], ["O", 0.4991, 0.0191, 0.9652], ["O", 0.9301, 0.5968, 0.6834], ["O", 0.4535, 0.6745, 0.7578], ["O", 0.9924, 0.374, 0.8989], ["Be", 0.9106, 0.1885, 0.7041], ["O", 0.8189, 0.118, 0.8198], ["Si", 0.5101, 0.5271, 0.9286], ["O", 0.7543, 0.1066, 0.7248], ["O", 0.9219, 0.1117, 0.7688], ["O", 0.9091, 0.1464, 0.8719], ["O", 0.3108, 0.1512, 0.9646], ["Si", 0.6297, 0.4713, 0.714], ["O", 0.471, 0.3345, 0.7189], ["Si", 0.9323, 0.8892, 0.8455], ["O", 0.1046, 0.2029, 0.8137], ["Si", 0.3052, 0.5584, 0.8419], ["Si", 0.894, 0.454, 0.7036], ["O", 0.2638, 0.7258, 0.6763], ["O", 0.0066, 0.4854, 0.7308], ["O", 0.1536, 0.4235, 0.8542], ["Si", 0.3494, 0.5411, 0.7783], ["O", 0.8595, 0.9488, 0.918], ["O", 0.6653, 0.5401, 0.6815], ["O", 0.0623, 0.2678, 0.7228], ["Si", 0.6999, 0.857, 0.9305], ["O", 0.4495, 0.4745, 0.7873], ["O", 0.3313, 0.6707, 0.629], ["Si", 0.245, 0.8894, 0.8021], ["O", 0.6512, 0.3255, 0.8697], ["O", 0.1942, 0.9988, 0.816], ["O", 0.8358, 0.1889, 0.6303], ["Si", 0.3551, 0.2026, 0.6982], ["O", 0.8388, 0.6544, 0.9654], ["Be", 0.8812, 0.0017, 0.888], ["O", 0.3461, 0.6689, 0.9654], ["O", 0.4282, 0.5089, 0.844], ["Si", 0.0028, 0.6446, 0.8419], ["O", 0.6387, 0.0235, 0.7791], ["Si", 0.9384, 0.0925, 0.8041], ["Si", 0.029, 0.5395, 0.9032], ["Si", 0.1328, 0.444, 0.7298], ["O", 0.3514, 0.5048, 0.9209], ["O", 0.0635, 0.6347, 0.8737], ["O", 0.8294, 0.6462, 0.6334], ["O", 0.6442, 0.5985, 0.7358], ["Si", 0.4766, 0.4327, 0.8196], ["O", 0.3216, 0.1802, 0.6292], ["Si", 0.6197, 0.0641, 0.8128], ["O", 0.6464, 0.2264, 0.8166], ["O", 0.2883, 0.5794, 0.8067], ["O", 0.1645, 0.2439, 0.8924], ["O", 0.743, 0.4137, 0.72], ["Si", 0.6279, 0.0851, 0.9409], ["O", 0.169, 0.3871, 0.9634], ["Si", 0.5859, 0.7118, 0.7345], ["O", 0.1775, 0.8159, 0.6312], ["Si", 0.8466, 0.5153, 0.9525], ["O", 0.5436, 0.4097, 0.9133], ["O", 0.6847, 0.8401, 0.9655], ["O", 0.982, 0.5077, 0.9672], ["O", 0.5254, 0.7167, 0.7022], ["O", 0.7091, 0.8649, 0.6348], ["O", 0.291, 0.2851, 0.678], ["Be", 0.7733, 0.0339, 0.8512], ["O", 0.9186, 0.9355, 0.812], ["Be", 0.4424, 0.859, 0.8426], ["O", 0.3718, 0.1735, 0.8838], ["O", 0.0737, 0.0031, 0.8655], ["Be", 0.2314, 0.031, 0.7495], ["O", 0.4628, 0.464, 0.6323], ["O", 0.8853, 0.5314, 0.9184], ["O", 0.8634, 0.8183, 0.6757], ["Si", 0.7065, 0.3724, 0.8365], ["O", 0.8745, 0.0745, 0.677], ["Si", 0.2513, 0.5357, 0.943], ["O", 0.4119, 0.9358, 0.8145], ["O", 0.4857, 0.0115, 0.6308], ["Be", 0.8196, 0.186, 0.6628], ["Si", 0.1999, 0.6844, 0.644], ["O", 0.1984, 0.149, 0.7682], ["O", 0.6053, 0.981, 0.8445], ["Si", 0.1653, 0.0071, 0.952], ["Si", 0.7492, 0.0248, 0.7546], ["O", 0.9919, 0.003, 0.6322], ["O", 0.591, 0.1824, 0.9184], ["O", 0.7169, 0.8648, 0.7466], ["O", 0.8816, 0.4773, 0.8335], ["O", 0.1314, 0.7322, 0.8177], ["Si", 0.5499, 0.1477, 0.6531], ["O", 0.36, 0.7131, 0.856], ["O", 0.0246, 0.0083, 0.9656], ["O", 0.05, 0.5361, 0.633], ["O", 0.2685, 0.5787, 0.7158], ["O", 0.903, 0.3227, 0.6868], ["Si", 0.3803, 0.7394, 0.7011], ["Si", 0.2221, 0.1526, 0.8039], ["O", 0.441, 0.1532, 0.6764], ["O", 0.6985, 0.3721, 0.9649], ["O", 0.654, 0.1187, 0.6746], ["O", 0.6373, 0.2965, 0.6334], ["Si", 0.0588, 0.2991, 0.8783], ["Si", 0.1988, 0.1118, 0.889], ["O", 0.3724, 0.2589, 0.8197], ["O", 0.1658, 0.8636, 0.9648], ["O", 0.1696, 0.6016, 0.924]]}, "structure_after_r2scan": {"lattice_angstrom": [[9.228, 5.328, 0.0], [-9.228, 5.328, 0.0], [0.0, 0.0, 45.962]], "sites_fractional": [["Si", 0.0079, 0.5018, 0.5973], ["Si", 0.1676, 0.8295, 0.5958], ["Si", 0.9985, 0.9982, 0.5965], ["Si", 0.1654, 0.3305, 0.5952], ["Si", 0.3363, 0.665, 0.5937], ["Si", 0.33, 0.1641, 0.594], ["Si", 0.4948, 0.4929, 0.5969], ["Si", 0.6747, 0.8374, 0.5986], ["Si", 0.4979, 0.9984, 0.5952], ["Si", 0.6615, 0.3228, 0.5975], ["Si", 0.8317, 0.6585, 0.598], ["Si", 0.8336, 0.168, 0.5961], ["C", 0.1686, 0.666, 0.5809], ["C", 0.3308, 0.9975, 0.5821], ["C", 0.163, 0.1629, 0.5815], ["C", 0.3334, 0.4973, 0.5817], ["C", 0.5055, 0.8339, 0.5835], ["C", 0.501, 0.3313, 0.5823], ["C", 0.6657, 0.6638, 0.5853], ["C", 0.8347, 0.0005, 0.5826], ["C", 0.6651, 0.1632, 0.5819], ["C", 0.8331, 0.4933, 0.5848], ["C", 0.9981, 0.8288, 0.5841], ["C", 0.0015, 0.3341, 0.5828], ["Si", 0.1664, 0.6662, 0.5409], ["Si", 0.3326, 0.9994, 0.5412], ["Si", 0.1652, 0.1656, 0.5411], ["Si", 0.3333, 0.4992, 0.5411], ["Si", 0.5021, 0.834, 0.5418], ["Si", 0.5008, 0.3333, 0.5415], ["Si", 0.6662, 0.6661, 0.5426], ["Si", 0.8333, 1.0, 0.5417], ["Si", 0.6663, 0.1662, 0.5414], ["Si", 0.8332, 0.4982, 0.5424], ["Si", 0.9995, 0.8323, 0.5421], ["Si", 0.0005, 0.3339, 0.5416], ["C", 0.1667, 0.5, 0.5279], ["C", 0.3333, 0.8333, 0.5279], ["C", 0.1667, 1.0, 0.5279], ["C", 0.3333, 0.3333, 0.5279], ["C", 0.5, 0.6667, 0.5279], ["C", 0.5, 0.1667, 0.5279], ["C", 0.6667, 0.5, 0.5279], ["C", 0.8333, 0.8333, 0.5279], ["C", 0.6667, 1.0, 0.5279], ["C", 0.8333, 0.3333, 0.5279], ["C", 0.0, 0.6667, 0.5279], ["C", 0.0, 0.1667, 0.5279], ["Si", 0.1667, 0.5, 0.4867], ["Si", 0.3333, 0.8333, 0.4867], ["Si", 0.1667, 1.0, 0.4867], ["Si", 0.3333, 0.3333, 0.4867], ["Si", 0.5, 0.6667, 0.4867], ["Si", 0.5, 0.1667, 0.4867], ["Si", 0.6667, 0.5, 0.4867], ["Si", 0.8333, 0.8333, 0.4867], ["Si", 0.6667, 1.0, 0.4867], ["Si", 0.8333, 0.3333, 0.4867], ["Si", 0.0, 0.6667, 0.4867], ["Si", 0.0, 0.1667, 0.4867], ["C", 0.1667, 0.6667, 0.473], ["C", 0.3333, 0.0, 0.473], ["C", 0.1667, 0.1667, 0.473], ["C", 0.3333, 0.5, 0.473], ["C", 0.5, 0.8333, 0.473], ["C", 0.5, 0.3333, 0.473], ["C", 0.6667, 0.6667, 0.473], ["C", 0.8333, 0.0, 0.473], ["C", 0.6667, 0.1667, 0.473], ["C", 0.8333, 0.5, 0.473], ["C", 0.0, 0.8333, 0.473], ["C", 0.0, 0.3333, 0.473], ["Si", 0.1667, 0.6667, 0.4319], ["Si", 0.3333, 0.0, 0.4319], ["Si", 0.1667, 0.1667, 0.4319], ["Si", 0.3333, 0.5, 0.4319], ["Si", 0.5, 0.8333, 0.4319], ["Si", 0.5, 0.3333, 0.4319], ["Si", 0.6667, 0.6667, 0.4319], ["Si", 0.8333, 0.0, 0.4319], ["Si", 0.6667, 0.1667, 0.4319], ["Si", 0.8333, 0.5, 0.4319], ["Si", 0.0, 0.8333, 0.4319], ["Si", 0.0, 0.3333, 0.4319], ["C", 1.0, 0.5, 0.4183], ["C", 0.1667, 0.8333, 0.4183], ["C", 0.0, 0.0, 0.4183], ["C", 0.1667, 0.3333, 0.4183], ["C", 0.3333, 0.6667, 0.4183], ["C", 0.3333, 0.1667, 0.4183], ["C", 0.5, 0.5, 0.4183], ["C", 0.6667, 0.8333, 0.4183], ["C", 0.5, 1.0, 0.4183], ["C", 0.6667, 0.3333, 0.4183], ["C", 0.8333, 0.6667, 0.4183], ["C", 0.8333, 0.1667, 0.4183], ["Si", 1.0, 0.5, 0.3771], ["Si", 0.1667, 0.8333, 0.3771], ["Si", 0.0, 0.0, 0.3771], ["Si", 0.1667, 0.3333, 0.3771], ["Si", 0.3333, 0.6667, 0.3771], ["Si", 0.3333, 0.1667, 0.3771], ["Si", 0.5, 0.5, 0.3771], ["Si", 0.6667, 0.8333, 0.3771], ["Si", 0.5, 1.0, 0.3771], ["Si", 0.6667, 0.3333, 0.3771], ["Si", 0.8333, 0.6667, 0.3771], ["Si", 0.8333, 0.1667, 0.3771], ["C", 0.1667, 0.6667, 0.3634], ["C", 0.3333, 0.0, 0.3634], ["C", 0.1667, 0.1667, 0.3634], ["C", 0.3333, 0.5, 0.3634], ["C", 0.5, 0.8333, 0.3634], ["C", 0.5, 0.3333, 0.3634], ["C", 0.6667, 0.6667, 0.3634], ["C", 0.8333, 0.0, 0.3634], ["C", 0.6667, 0.1667, 0.3634], ["C", 0.8333, 0.5, 0.3634], ["C", 0.0, 0.8333, 0.3634], ["C", 0.0, 0.3333, 0.3634], ["H", 0.1667, 0.6667, 0.3401], ["H", 0.3333, 0.0, 0.3401], ["H", 0.1667, 0.1667, 0.3401], ["H", 0.3333, 0.5, 0.3401], ["H", 0.5, 0.8333, 0.3401], ["H", 0.5, 0.3333, 0.3401], ["H", 0.6667, 0.6667, 0.3401], ["H", 0.8333, 0.0, 0.3401], ["H", 0.6667, 0.1667, 0.3401], ["H", 0.8333, 0.5, 0.3401], ["H", 0.0, 0.8333, 0.3401], ["H", 0.0, 0.3333, 0.3401], ["Si", 0.9982, 0.5019, 0.0022], ["Si", 0.1659, 0.8364, 0.0005], ["Si", 0.0016, 0.0039, 0.0006], ["Si", 0.1657, 0.3426, 0.9988], ["Si", 0.3369, 0.6693, 0.0004], ["Si", 0.3313, 0.1677, 1.0], ["Si", 0.5013, 0.5019, 0.9993], ["Si", 0.6692, 0.8346, 0.0003], ["Si", 0.4979, 0.0034, 0.0005], ["Si", 0.6702, 0.3397, 0.0004], ["Si", 0.8345, 0.6682, 0.0009], ["Si", 0.8223, 0.1655, 0.9972], ["C", 0.1686, 0.6696, 0.0132], ["C", 0.3322, 0.0017, 0.0142], ["C", 0.1672, 0.1743, 0.0131], ["C", 0.3351, 0.5022, 0.0137], ["C", 0.502, 0.8369, 0.0132], ["C", 0.4998, 0.3344, 0.0124], ["C", 0.6668, 0.6674, 0.0135], ["C", 0.8338, 0.0047, 0.0124], ["C", 0.6644, 0.17, 0.0137], ["C", 0.8334, 0.5031, 0.0157], ["C", 0.9991, 0.8354, 0.0143], ["C", 0.9943, 0.3311, 0.0125], ["Si", 0.1672, 0.6676, 0.0547], ["Si", 0.3332, 0.0003, 0.0549], ["Si", 0.1669, 0.1687, 0.0544], ["Si", 0.3338, 0.4999, 0.0546], ["Si", 0.5003, 0.8337, 0.0546], ["Si", 0.4997, 0.3331, 0.0544], ["Si", 0.6666, 0.6664, 0.0547], ["Si", 0.8337, 0.0015, 0.0542], ["Si", 0.6667, 0.1675, 0.0546], ["Si", 0.833, 0.5003, 0.0556], ["Si", 0.9996, 0.8333, 0.055], ["Si", 0.9981, 0.3314, 0.0542], ["C", 0.1667, 0.5, 0.0684], ["C", 0.3333, 0.8333, 0.0684], ["C", 0.1667, 1.0, 0.0684], ["C", 0.3333, 0.3333, 0.0684], ["C", 0.5, 0.6667, 0.0684], ["C", 0.5, 0.1667, 0.0684], ["C", 0.6667, 0.5, 0.0684], ["C", 0.8333, 0.8333, 0.0684], ["C", 0.6667, 1.0, 0.0684], ["C", 0.8333, 0.3333, 0.0684], ["C", 0.0, 0.6667, 0.0684], ["C", 0.0, 0.1667, 0.0684], ["Si", 0.1667, 0.5, 0.1096], ["Si", 0.3333, 0.8333, 0.1096], ["Si", 0.1667, 1.0, 0.1096], ["Si", 0.3333, 0.3333, 0.1096], ["Si", 0.5, 0.6667, 0.1096], ["Si", 0.5, 0.1667, 0.1096], ["Si", 0.6667, 0.5, 0.1096], ["Si", 0.8333, 0.8333, 0.1096], ["Si", 0.6667, 1.0, 0.1096], ["Si", 0.8333, 0.3333, 0.1096], ["Si", 0.0, 0.6667, 0.1096], ["Si", 0.0, 0.1667, 0.1096], ["C", 0.1667, 0.6667, 0.1233], ["C", 0.3333, 0.0, 0.1233], ["C", 0.1667, 0.1667, 0.1233], ["C", 0.3333, 0.5, 0.1233], ["C", 0.5, 0.8333, 0.1233], ["C", 0.5, 0.3333, 0.1233], ["C", 0.6667, 0.6667, 0.1233], ["C", 0.8333, 0.0, 0.1233], ["C", 0.6667, 0.1667, 0.1233], ["C", 0.8333, 0.5, 0.1233], ["C", 0.0, 0.8333, 0.1233], ["C", 0.0, 0.3333, 0.1233], ["Si", 0.1667, 0.6667, 0.1644], ["Si", 0.3333, 0.0, 0.1644], ["Si", 0.1667, 0.1667, 0.1644], ["Si", 0.3333, 0.5, 0.1644], ["Si", 0.5, 0.8333, 0.1644], ["Si", 0.5, 0.3333, 0.1644], ["Si", 0.6667, 0.6667, 0.1644], ["Si", 0.8333, 0.0, 0.1644], ["Si", 0.6667, 0.1667, 0.1644], ["Si", 0.8333, 0.5, 0.1644], ["Si", 0.0, 0.8333, 0.1644], ["Si", 0.0, 0.3333, 0.1644], ["C", 1.0, 0.5, 0.1779], ["C", 0.1667, 0.8333, 0.1779], ["C", 0.0, 0.0, 0.1779], ["C", 0.1667, 0.3333, 0.1779], ["C", 0.3333, 0.6667, 0.1779], ["C", 0.3333, 0.1667, 0.1779], ["C", 0.5, 0.5, 0.1779], ["C", 0.6667, 0.8333, 0.1779], ["C", 0.5, 1.0, 0.1779], ["C", 0.6667, 0.3333, 0.1779], ["C", 0.8333, 0.6667, 0.1779], ["C", 0.8333, 0.1667, 0.1779], ["Si", 1.0, 0.5, 0.2191], ["Si", 0.1667, 0.8333, 0.2191], ["Si", 0.0, 0.0, 0.2191], ["Si", 0.1667, 0.3333, 0.2191], ["Si", 0.3333, 0.6667, 0.2191], ["Si", 0.3333, 0.1667, 0.2191], ["Si", 0.5, 0.5, 0.2191], ["Si", 0.6667, 0.8333, 0.2191], ["Si", 0.5, 1.0, 0.2191], ["Si", 0.6667, 0.3333, 0.2191], ["Si", 0.8333, 0.6667, 0.2191], ["Si", 0.8333, 0.1667, 0.2191], ["C", 0.1667, 0.6667, 0.2328], ["C", 0.3333, 0.0, 0.2328], ["C", 0.1667, 0.1667, 0.2328], ["C", 0.3333, 0.5, 0.2328], ["C", 0.5, 0.8333, 0.2328], ["C", 0.5, 0.3333, 0.2328], ["C", 0.6667, 0.6667, 0.2328], ["C", 0.8333, 0.0, 0.2328], ["C", 0.6667, 0.1667, 0.2328], ["C", 0.8333, 0.5, 0.2328], ["C", 0.0, 0.8333, 0.2328], ["C", 0.0, 0.3333, 0.2328], ["H", 0.1667, 0.6667, 0.2561], ["H", 0.3333, 0.0, 0.2561], ["H", 0.1667, 0.1667, 0.2561], ["H", 0.3333, 0.5, 0.2561], ["H", 0.5, 0.8333, 0.2561], ["H", 0.5, 0.3333, 0.2561], ["H", 0.6667, 0.6667, 0.2561], ["H", 0.8333, 0.0, 0.2561], ["H", 0.6667, 0.1667, 0.2561], ["H", 0.8333, 0.5, 0.2561], ["H", 0.0, 0.8333, 0.2561], ["H", 0.0, 0.3333, 0.2561], ["Si", 0.8206, 0.6399, 0.6682], ["O", 0.459, 0.8878, 0.7119], ["O", 0.1611, 0.9978, 0.9174], ["O", 0.2396, 0.0592, 0.717], ["Si", 0.8543, 0.931, 0.6553], ["O", 0.9176, 0.7161, 0.8449], ["O", 0.243, 0.8968, 0.7667], ["O", 0.781, 0.1517, 0.9614], ["O", 0.5081, 0.4992, 0.9639], ["O", 0.8013, 0.8807, 0.8607], ["O", 0.1956, 0.3954, 0.7601], ["Be", 0.6036, 0.0213, 0.7036], ["O", 0.635, 0.4467, 0.8224], ["O", 0.6191, 0.6814, 0.9186], ["Si", 0.5377, 0.2618, 0.8972], ["O", 0.6221, 0.946, 0.922], ["Be", 0.1069, 0.2032, 0.752], ["O", 0.1794, 0.3254, 0.6308], ["Si", 0.3153, 0.3141, 0.6439], ["O", 0.4991, 0.0121, 0.965], ["O", 0.9258, 0.5841, 0.6837], ["O", 0.4486, 0.6546, 0.7574], ["O", 0.9862, 0.357, 0.8984], ["Be", 0.9053, 0.1725, 0.7036], ["O", 0.8157, 0.0956, 0.8191], ["Si", 0.5076, 0.5172, 0.9288], ["O", 0.7499, 0.0914, 0.7246], ["O", 0.9165, 0.0898, 0.768], ["O", 0.9025, 0.1281, 0.8715], ["O", 0.3093, 0.1455, 0.9643], ["Si", 0.6267, 0.4558, 0.7138], ["O", 0.4676, 0.32, 0.7192], ["Si", 0.9352, 0.8731, 0.8453], ["O", 0.102, 0.1821, 0.8126], ["Si", 0.2995, 0.5337, 0.8411], ["Si", 0.8916, 0.4408, 0.7035], ["O", 0.2558, 0.7107, 0.6768], ["O", 0.0041, 0.4692, 0.7308], ["O", 0.1466, 0.4012, 0.8534], ["Si", 0.3448, 0.5189, 0.7775], ["O", 0.8571, 0.9341, 0.9179], ["O", 0.6612, 0.5238, 0.6811], ["O", 0.057, 0.2483, 0.722], ["Si", 0.6975, 0.8474, 0.9307], ["O", 0.4439, 0.4507, 0.7862], ["O", 0.3301, 0.6683, 0.629], ["Si", 0.242, 0.8676, 0.8009], ["O", 0.6489, 0.3141, 0.8695], ["O", 0.1886, 0.9748, 0.8147], ["O", 0.8343, 0.1823, 0.6302], ["Si", 0.3521, 0.1913, 0.6977], ["O", 0.8396, 0.6497, 0.965], ["Be", 0.875, 0.9848, 0.8879], ["O", 0.3429, 0.6611, 0.9649], ["O", 0.4203, 0.4812, 0.8429], ["Si", 0.0005, 0.6248, 0.8409], ["O", 0.6343, 0.006, 0.7786], ["Si", 0.9356, 0.0718, 0.8032], ["Si", 0.0248, 0.5233, 0.9028], ["Si", 0.1282, 0.4248, 0.7291], ["O", 0.3481, 0.492, 0.9209], ["O", 0.0607, 0.6145, 0.8727], ["O", 0.8267, 0.6378, 0.6333], ["O", 0.643, 0.584, 0.7354], ["Si", 0.4709, 0.408, 0.8183], ["O", 0.3208, 0.1766, 0.6293], ["Si", 0.6164, 0.0432, 0.8124], ["O", 0.6432, 0.2046, 0.8174], ["O", 0.2817, 0.5535, 0.806], ["O", 0.1576, 0.2254, 0.8921], ["O", 0.7401, 0.3986, 0.72], ["Si", 0.6289, 0.0784, 0.9411], ["O", 0.1667, 0.3787, 0.9635], ["Si", 0.5802, 0.6937, 0.7338], ["O", 0.1767, 0.811, 0.6314], ["Si", 0.847, 0.5101, 0.9525], ["O", 0.5425, 0.4014, 0.9129], ["O", 0.6826, 0.8328, 0.9655], ["O", 0.983, 0.5044, 0.967], ["O", 0.5189, 0.6965, 0.7015], ["O", 0.7064, 0.8563, 0.6345], ["O", 0.2917, 0.2789, 0.6781], ["Be", 0.7707, 0.0115, 0.8502], ["O", 0.9169, 0.9158, 0.8115], ["Be", 0.4387, 0.8352, 0.8417], ["O", 0.3715, 0.163, 0.8839], ["O", 0.0794, 0.9884, 0.8643], ["Be", 0.2281, 0.0107, 0.7482], ["O", 0.4616, 0.4605, 0.6324], ["O", 0.8841, 0.5205, 0.9181], ["O", 0.8575, 0.8052, 0.6757], ["Si", 0.7032, 0.3539, 0.8361], ["O", 0.8685, 0.0605, 0.6767], ["Si", 0.2496, 0.5254, 0.943], ["O", 0.4079, 0.9137, 0.814], ["O", 0.4847, 0.0057, 0.6305], ["Be", 0.8158, 0.1735, 0.6623], ["Si", 0.1966, 0.678, 0.6439], ["O", 0.1926, 0.1259, 0.7671], ["O", 0.602, 0.955, 0.8435], ["Si", 0.1643, 0.0001, 0.952], ["Si", 0.7444, 0.0072, 0.7539], ["O", 0.9894, 0.9941, 0.6323], ["O", 0.5921, 0.175, 0.9183], ["O", 0.7103, 0.8472, 0.7459], ["O", 0.8779, 0.4584, 0.8325], ["O", 0.1283, 0.7098, 0.8165], ["Si", 0.5498, 0.1411, 0.6527], ["O", 0.3572, 0.6894, 0.8549], ["O", 0.0246, 0.0036, 0.9654], ["O", 0.0478, 0.5307, 0.6328], ["O", 0.2641, 0.5582, 0.7147], ["O", 0.9005, 0.31, 0.6867], ["Si", 0.3752, 0.7219, 0.7006], ["Si", 0.2172, 0.1289, 0.8027], ["O", 0.4402, 0.1447, 0.6761], ["O", 0.6993, 0.3674, 0.9647], ["O", 0.6509, 0.1082, 0.6745], ["O", 0.6367, 0.2907, 0.6334], ["Si", 0.0521, 0.2804, 0.8781], ["Si", 0.1977, 0.0972, 0.8888], ["O", 0.3695, 0.2339, 0.8179], ["O", 0.1653, 0.8576, 0.9649], ["O", 0.1666, 0.5864, 0.923]]}, "definitions": "The barrier for holes is the channel's valence edge less the insulator's, and that for electrons is the insulator's conduction edge less the channel's. By our own rule, the glass's valence edge passes over one filled level for every 20 anions, which in oxides usually puts it 0.2 to 0.7 eV under the highest, and with nitrogen can put it further. Its conduction edge passes over up to as many empty levels that are spread over fewer than ten atoms.", "run_times": ["r²SCAN and HSE06 on the channel's crystal (8 atoms): 8 s on 16 vCPUs (Intel Xeon).", "melt, quench and vibrations of the glass with PET-MAD, 6 runs (126 atoms): 2,245 to 2,468 s each on 4 vCPUs (AMD EPYC).", "r²SCAN relaxation of the glass in the DFT code, 6 runs (126 atoms): 110 to 371 s each on 16 vCPUs (AMD EPYC).", "levels of the glass in the DFT code, once with HSE06 and twice with dielectric-dependent PBE0, 6 runs (126 atoms): 200 to 376 s each on 16 vCPUs (AMD EPYC, Intel Xeon).", "melt and quench of the insulator on the channel with PET-MAD, 10 runs (292 atoms): 697 to 2,661 s each on 16 vCPUs (AMD EPYC, Intel Xeon).", "r²SCAN relaxation of the stack in the DFT code, 10 runs (388 atoms): 176 to 300 s each on 16 vCPUs (AMD EPYC, Intel Xeon)."]}